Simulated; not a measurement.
{"formula": "TlTa3O6(SeO3)2", "space_group": "P-3m1", "property": "spin–orbit splittings at the band edges", "method": {"name": "r²SCAN with spin–orbit coupling", "program": "dft", "known_error": "In our tests on 11 semiconductors with no atom heavier than tellurium, r²SCAN's split-off energies were typically 5% under the measured ones (in Carrier and Wei, arXiv:cond-mat/0403409), while its gaps are usually too narrow, and its spin splittings have had only one test against measurement (Sakano et al., arXiv:1205.3005)."}, "notes": ["The bands, and so the gap, were made self-consistent with spin–orbit coupling, with no atom moved.", "The crystal has an inversion, which with time reversal keeps every level twofold, so no band's spins are split.", "The remaining notes are on the crystal's structure and ground state.", "In a wide-gap oxide of Ti, V, Nb, Ta, Mo or W, the gap in r²SCAN is typically 0 to 15% below the measured edge of absorption, by our tests."], "values": {"r²SCAN_gap_without_the_coupling_eV": 3.18, "r²SCAN_gap_with_the_coupling_eV": 3.09, "valence_top_at": "Γ", "conduction_bottom_at": "A", "valence_spin_splitting_meV": 0, "valence_spin_splitting_coefficient_α_eV_Å": 0, "conduction_spin_splitting_meV": 0, "conduction_spin_splitting_coefficient_α_eV_Å": 0}, "structure": {"cell": {"a": 5.542, "c": 10.209}, "sites": [["Tl", "1a", 0, 0, 0], ["Ta", "1b", 0, 0, 0.5], ["Ta", "2d", "1/3", "2/3", 0.2923], ["Se", "2d", "1/3", "2/3", 0.7616], ["O", "6i", 0.1658, 0.8342, 0.3868], ["O", "6i", 0.4927, 0.5073, 0.838]], "relaxed_in": "r²SCAN", "starting_structure": "a guess, made by putting other elements into another crystal's structure, and relaxing or resizing it with learned potentials"}, "ground_state": {"method": "r²SCAN", "program": "dft", "energy_above_hull_meV_per_atom": 0, "magnetic_order": "none"}, "notes_on_the_results": {"notes": ["Without the coupling, the conduction edge at A has three levels within 187 meV. With it, the second pair of levels there lies 144 meV higher than the first, and the third 514 meV higher. The closest fit to one threefold level has a split-off energy of 419 meV, with the reverse of the coupling's sign in p orbitals. That doesn't count as a value, since without the coupling another level lies 996 meV higher, and the coupling here may be strong enough to mingle the two.", "Without the coupling, the valence edge isn't a threefold level that lies clear of the other bands, so it gets no split-off energy."]}, "run_times": {"this_property": ["r²SCAN+SOC single point with band energies (18 atoms, 48 k-points, with a search for the band edges over many further k-points): 9 s on 16 vCPUs (AMD EPYC)."]}}